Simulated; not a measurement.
{"formula": "K2CaSnTe4", "space_group": "I-42m", "property": "refractive index and optical absorption", "method": {"name": "r²SCAN+rVV10 by independent particles, moved to HSE06's gap, without excitons, local fields, phonons or spin–orbit coupling", "program": "dft", "known_error": "In our tests on 54 crystals with direct gaps over 1.2 eV, it missed the refractive index measured below the gap by 3% on average, while Abbe numbers were about a quarter too high, and absorption near the edge was often only half the measured."}, "notes": ["If p, d or f levels of Te form a band edge, spin–orbit coupling mixes them, which can brighten a weak or forbidden transition, though not one that parity forbids.", "The onsets share the error of HSE06's gap. In our tests on 150 semiconductors to which it gave 1 to 4 eV, HSE06 missed the measured gap by 0.3 eV on average, and was up to about 1 eV too narrow in ionic ones.", "Coordinates of k are in the reciprocal axes of the conventional cell.", "The remaining notes are on the crystal's structure and ground state.", "The gap in r²SCAN+rVV10 is typically 20 to 30% too narrow, by our tests."], "caution": "Some of these results are doubtful; see the notes after them.", "structure": {"cell": {"a": 8.534, "c": 7.705}, "sites": [["K", "4c", 0, 0.5, 0], ["Ca", "2a", 0, 0, 0], ["Sn", "2b", 0, 0, 0.5], ["Te", "8i", 0.1835, 0.1835, 0.2822]], "relaxed_in": "r²SCAN+rVV10", "starting_structure": "a calculated one, made by putting other elements into a structure from the Materials Project or the Crystallography Open Database and relaxing it with the learned potential PET-OMat"}, "values": {"refractive_index_at_long_wavelengths": 2.54, "electronic_permittivity": 6.44, "refractive_index_at_589_nm": 2.91, "refractive_index_at_589_nm_by_polarisation": {"across c": 2.85, "along c": 3.03}, "birefringence_at_long_wavelengths": 0.131, "birefringence_at_589_nm": 0.178, "abbe_number": null, "onset_of_direct_absorption_at_1_per_μm_eV": 2.4, "onset_above_band_gap_eV": 0.64, "onset_of_direct_absorption_at_10_per_μm_eV": 2.61, "direct_absorption_at_589_nm_per_μm": 0.16, "efficiency_of_an_ideal_solar_cell_0.5_μm_thick_by_direct_absorption_percent": 12.0}, "ground_state": {"method": "r²SCAN+rVV10", "program": "dft", "energy_above_hull_meV_per_atom": 31, "magnetic_order": "none"}, "notes_on_the_results": {"notes": ["Every transition is moved up by 0.45 eV, which makes the least direct gap 1.76 eV, as in HSE06. That is also its band gap.", "The transition across r²SCAN+rVV10's least direct gap, at the zone-boundary point k = (1, 0, 0), is forbidden or nearly so: its Kane energy 2|p|²/m is under 0.01 eV. The first transition at that point whose mean Kane energy is 1 eV or more lies 1.67 eV higher.", "Direct absorption that is under 1 per μm, but can still matter in a thick piece, begins at the least direct gap of 1.76 eV.", "Up to 9 eV, the mean ε₂, smoothed by 0.1 eV, has peaks of 8.3 at 3.0 eV and 13 at 5.0 eV.", "Light of 589 nm lies above the direct gap, so the index there is the real part of a complex one, which we haven't tested and which can change fast with the wavelength. The mean index rises by 0.7014 from 656 to 486 nm, for an Abbe number of 2.7, which doesn't count, since the crystal absorbs at or near those wavelengths.", "Sunlight (AM1.5G) offers 20.7 mA/cm² above the band gap of 1.76 eV, of which a film 500 nm thick on a mirror, with no reflection at its front, absorbs 9.1. With only the radiative loss of a perfect absorber with that gap, a film's efficiency would be 12.0%.", "Spin–orbit coupling, which is left out, narrows the least direct gap by 0.06 eV, and may move the onsets by as much."]}, "run_times": {"this_property": ["HSE06 single point with band energies (8 atoms, 4×4×4 k-mesh, bands at 1 k-point): 28 s on 16 vCPUs (AMD EPYC).", "r²SCAN+rVV10 single point with independent-particle optics (8 atoms, 4×4×4 k-mesh, 107 bands, k·p interpolation between the k-points): 67 s on 4 vCPUs (Intel Xeon).", "r²SCAN+rVV10 single point with independent-particle optics (8 atoms, 4×4×4 k-mesh, 1 k-point for the optics, 19 empty bands): 33 s on 4 vCPUs (Intel Xeon).", "Together these used 14 vCPU-minutes."]}}